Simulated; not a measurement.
{"material": "amorphous SiO₂/largely crystalline HfO₂ with an oxide layer of 50% In and 50% Li, at 3.6×10¹⁴ cations/cm²", "family": "thinner and thicker dipole layers between amorphous silica and largely crystalline hafnia", "design": {"dopant": "Li", "codopant": "In", "share": 50, "cations": 4}, "added_cations_1e14_per_cm2": {"In": 1.81, "Li": 1.81}, "method": "Learned potentials made this structure. NEP89 quenched the two films, and PET-MAD relaxed them, and then, with every mass set to 25 u, melted the middle of the stack at 5000 K, held it at 3200 K for 4.5 ps, cooled it to 1400 K in 9 ps and then to 100 K, and relaxed it. r²SCAN at 500 eV (PAW, Γ point, dipole correction) then relaxed it for up to 12 steps, towards 0.12 eV/Å. Atoms tagged 0 stayed where the potentials put them, and those tagged 2 moved as one body. The undoped stacks' and crystalline oxides' values were calculated beforehand in the DFT code, with the same PAW files. A threshold shift is the vacuum step of a blank, which is the same stack with a layer of HfO₂, less this stack's. The blank's layer has as many cations as this one. What HSE06 adds to the blank is taken from a blank with eight. No cell was tested for whether bonds still join the silica to the hafnia.", "check_against_measurements": "At this dose the method failed its check. With La, Al and Y, mean shifts from the blank were 0.165 V off, where predicting no shift gives 0.166, though the three came out in the measured order. From the stack with no layer, which wasn't the check's zero, they were 0.05 V off. The measured values were interpolated or scaled from other doses, and the other elements and quantities are unchecked at this one. No measured shift was compared for In. No measured shift was compared for Li.", "limits": "There is no silicon channel, gate metal or fixed charge, and the layer was put at the interface by hand. The potentials have no explicit long-range electrostatics. PET-MAD's energies favour large dipoles more than r²SCAN's do, so it probably exaggerates differences between layers. The slab's free faces can set its gap. The melt's height is fixed by an assumed volume for each oxide, which the added thickness mostly repeats.", "note": "This is one small glass. Its step scatters from glass to glass by 0.6 to 1.2 V, depending on the layer, so only the mean of many is a prediction. A state's shares are as the DFT code divides it among the atoms, and another division would give other shares.", "zero_of_the_shifts": "The blank only adds HfO₂ to HfO₂, which should shift nothing, yet its vacuum step lies 0.21 ± 0.05 V from that of the stack with no layer, for an unknown cause. So the zero of these shifts is unsure by about that much, and those from the blank were mostly more negative than the measured ones.", "threshold_shift_of_all_cells_V": {"mean": -0.477, "standard_error": 0.083, "cells": 128, "mean_from_the_stack_with_no_layer": -0.264}, "r2SCAN": {"vacuum_step_hafnia_less_silica_eV": -1.202, "slab_gap_eV": 3.882, "highest_filled_state_shares": {"O": 0.95, "Si": 0.0, "Hf": 0.05, "In": 0.0, "Li": 0.0}, "lowest_empty_state_shares": {"O": 0.51, "Si": 0.04, "Hf": 0.08, "In": 0.36, "Li": 0.01}, "threshold_shift_V": -0.212, "largest_force_left_eV_per_angstrom": 0.284, "dopants": {"In": {"effective_coordination_number": 3.91, "oxygen_bond_angstrom": 2.085, "share_of_its_oxygens_on_Si": 0.67, "share_of_its_oxygens_on_Hf": 0.67}, "Li": {"effective_coordination_number": 3.47, "oxygen_bond_angstrom": 2.062, "share_of_its_oxygens_on_Si": 0.43, "share_of_its_oxygens_on_Hf": 0.71}}, "Si_O_Si_bridges": 41, "oxygens_on_one_Si": 14, "O_O_bonds": 0}, "structure_from_the_learned_potentials": {"cell_angstrom": [10.5, 10.5, 27.0], "elements": "O O O O O Si Si Si Si O Si Si O O O O O O O O Si Si O O Si Si O O O O Si O O Si Si O O Si O O Si Si Si Si O Si O O O O O O Si Si O O O Si O O O O O Si O O O O O Si O O Hf O Hf Hf Hf Hf O O O O O O O O O O O Hf O O O O O O O O O O O O O O Hf Hf Hf O O O O O Hf Hf Hf O O O O O Hf Hf Hf Hf Hf Hf O Hf O Hf Hf O O O O O Hf Hf O O Hf O O O O In O O O In Li Li", "tags": "01101001111001001110010101100011110000111111101110000111000000000011100122111121112121122122212112121221121221212121121212212222112211112122211211111111", "positions_angstrom": [[1.5, 6.109, 8.517], [9.65, 5.158, 12.38], [8.89, 3.095, 14.3], [9.453, 1.032, 5.19], [1.866, 9.384, 11.991], [4.208, 8.184, 6.195], [9.647, 2.476, 5.985], [0.92, 8.206, 11.363], [3.375, 9.535, 12.58], [4.195, 9.634, 11.112], [7.249, 4.05, 9.467], [3.072, 6.487, 8.384], [7.533, 4.379, 7.886], [1.708, 6.742, 11.582], [8.498, 3.562, 5.572], [2.8, 2.696, 7.509], [2.256, 1.853, 9.735], [0.655, 3.773, 10.684], [4.35, 9.302, 15.959], [9.347, 2.106, 7.548], [7.524, 4.675, 6.3], [9.885, 4.776, 10.849], [7.769, 8.031, 7.629], [3.105, 4.372, 10.891], [6.704, 9.218, 7.659], [0.218, 7.007, 8.878], [10.017, 8.291, 12.085], [3.265, 4.152, 5.425], [8.193, 6.123, 5.916], [9.105, 8.671, 5.389], [2.073, 3.035, 10.853], [4.294, 6.216, 12.254], [8.886, 0.714, 9.721], [7.603, 1.365, 10.521], [9.963, 10.041, 5.702], [0.976, 9.902, 5.182], [5.645, 8.907, 6.474], [2.952, 1.328, 8.374], [6.357, 0.356, 10.72], [2.493, 2.224, 12.15], [6.751, 7.948, 14.46], [4.028, 7.863, 15.226], [7.682, 2.582, 13.318], [3.097, 6.015, 11.219], [9.854, 6.098, 9.88], [2.338, 2.895, 5.953], [8.143, 1.777, 11.993], [3.692, 6.724, 9.853], [6.168, 4.984, 10.24], [3.351, 7.867, 7.548], [0.69, 3.065, 5.82], [9.98, 10.101, 7.324], [4.397, 5.188, 6.063], [5.107, 10.262, 9.893], [5.799, 9.025, 9.04], [6.322, 9.389, 13.853], [5.934, 4.643, 5.86], [2.359, 10.478, 5.797], [3.961, 5.355, 7.632], [3.424, 9.337, 5.375], [2.252, 0.192, 7.429], [2.692, 1.472, 5.203], [4.458, 0.77, 8.638], [8.807, 7.499, 6.522], [10.143, 7.243, 7.385], [4.354, 6.725, 5.448], [0.704, 8.315, 9.727], [8.657, 3.955, 10.239], [6.818, 2.489, 9.636], [9.003, 0.622, 8.105], [7.481, 0.161, 7.676], [3.467, 8.324, 13.706], [4.016, 5.054, 21.389], [5.166, 3.303, 21.814], [7.807, 8.511, 17.712], [5.51, 3.272, 15.775], [0.047, 3.293, 15.655], [0.21, 0.054, 16.523], [10.416, 3.313, 21.818], [1.513, 1.728, 15.953], [1.522, 6.728, 18.196], [1.726, 3.328, 18.172], [2.724, 3.311, 21.765], [6.702, 10.186, 18.208], [5.486, 5.054, 20.0], [9.575, 1.946, 16.864], [9.142, 6.883, 17.749], [5.485, 8.556, 19.997], [10.412, 10.312, 21.813], [5.336, 0.248, 14.935], [7.971, 10.31, 21.763], [8.013, 8.56, 19.806], [5.487, 1.557, 19.995], [10.047, 0.058, 14.665], [2.721, 10.308, 21.76], [1.766, 0.072, 17.997], [6.639, 6.796, 18.123], [2.765, 1.563, 19.805], [10.028, 6.735, 14.622], [2.763, 8.561, 19.801], [7.146, 4.105, 12.937], [5.163, 10.306, 21.81], [5.161, 6.804, 21.813], [3.977, 1.64, 15.806], [7.765, 5.199, 17.566], [1.351, 10.312, 20.287], [2.799, 1.783, 17.591], [8.014, 5.058, 19.808], [10.412, 6.809, 21.814], [1.163, 3.42, 14.069], [7.969, 6.813, 21.764], [6.375, 1.89, 13.963], [6.605, 3.307, 20.288], [7.856, 1.366, 17.721], [1.355, 3.313, 20.29], [7.554, 6.947, 13.491], [9.308, 4.891, 16.175], [8.016, 1.562, 19.807], [9.136, 10.087, 17.656], [7.973, 3.31, 21.765], [2.758, 5.206, 17.567], [4.014, 8.556, 21.386], [9.264, 8.559, 21.391], [8.621, 5.344, 14.026], [6.601, 6.806, 20.289], [9.267, 5.059, 21.392], [2.72, 6.811, 21.756], [4.019, 1.556, 21.389], [0.668, 8.596, 16.238], [2.748, 2.302, 14.09], [6.602, 10.308, 20.288], [0.236, 8.561, 20.001], [4.182, 3.76, 17.214], [7.093, 3.322, 18.118], [3.737, 0.356, 13.511], [6.796, 4.785, 15.795], [9.268, 1.562, 21.392], [0.211, 6.665, 16.554], [0.237, 1.565, 20.002], [2.765, 5.056, 19.803], [1.35, 6.81, 20.285], [5.454, 7.133, 14.964], [6.433, 1.464, 16.321], [0.235, 5.06, 19.999], [7.761, 8.358, 15.691], [9.852, 8.693, 14.047], [1.318, 4.909, 16.26], [3.236, 6.847, 16.219], [4.321, 3.629, 14.063], [5.29, 4.483, 12.246], [5.636, 6.829, 10.09], [2.421, 8.54, 17.794]]}, "structure_after_r2SCAN": {"cell_angstrom": [10.5, 10.5, 27.0], "elements": "O O O O O Si Si Si Si O Si Si O O O O O O O O Si Si O O Si Si O O O O Si O O Si Si O O Si O O Si Si Si Si O Si O O O O O O Si Si O O O Si O O O O O Si O O O O O Si O O Hf O Hf Hf Hf Hf O O O O O O O O O O O Hf O O O O O O O O O O O O O O Hf Hf Hf O O O O O Hf Hf Hf O O O O O Hf Hf Hf Hf Hf Hf O Hf O Hf Hf O O O O O Hf Hf O O Hf O O O O In O O O In Li Li", "tags": "01101001111001001110010101100011110000111111101110000111000000000011100122111121112121122122212112121221121221212121121212212222112211112122211211111111", "positions_angstrom": [[1.5, 6.109, 8.517], [9.651, 5.084, 12.351], [8.78, 3.083, 14.146], [9.453, 1.032, 5.19], [1.758, 9.517, 11.868], [4.208, 8.184, 6.195], [9.647, 2.476, 5.985], [0.85, 8.298, 11.253], [3.282, 9.584, 12.413], [4.122, 9.648, 10.996], [7.213, 3.989, 9.434], [3.072, 6.487, 8.384], [7.533, 4.379, 7.886], [1.681, 6.877, 11.535], [8.498, 3.562, 5.572], [2.8, 2.696, 7.509], [2.283, 1.845, 9.767], [0.618, 3.615, 10.763], [4.388, 9.314, 15.689], [9.347, 2.106, 7.548], [7.524, 4.675, 6.3], [9.89, 4.699, 10.823], [7.769, 8.031, 7.629], [2.847, 4.653, 10.314], [6.704, 9.218, 7.659], [0.216, 6.99, 8.864], [9.902, 8.378, 11.877], [3.265, 4.152, 5.425], [8.193, 6.123, 5.916], [9.105, 8.671, 5.389], [2.179, 3.202, 10.687], [4.188, 6.01, 12.164], [8.911, 0.639, 9.714], [7.604, 1.301, 10.451], [9.963, 10.041, 5.702], [0.976, 9.902, 5.182], [5.645, 8.907, 6.474], [2.952, 1.328, 8.374], [6.334, 0.339, 10.708], [3.212, 2.814, 11.913], [6.662, 7.987, 14.072], [4.018, 7.886, 14.962], [7.603, 2.624, 13.118], [3.027, 6.107, 11.085], [9.913, 6.042, 9.882], [2.338, 2.895, 5.953], [8.164, 1.76, 11.889], [3.705, 6.914, 9.82], [6.047, 4.82, 10.179], [3.351, 7.867, 7.548], [0.69, 3.065, 5.82], [9.98, 10.101, 7.324], [4.397, 5.188, 6.063], [5.104, 10.254, 9.844], [5.81, 9.029, 9.022], [6.191, 9.399, 13.435], [5.934, 4.643, 5.86], [2.359, 10.478, 5.797], [3.961, 5.355, 7.632], [3.424, 9.337, 5.375], [2.252, 0.192, 7.429], [2.692, 1.472, 5.203], [4.458, 0.77, 8.638], [8.807, 7.499, 6.522], [10.143, 7.243, 7.385], [4.354, 6.725, 5.448], [0.671, 8.352, 9.622], [8.622, 3.951, 10.208], [6.865, 2.404, 9.516], [9.003, 0.622, 8.105], [7.481, 0.161, 7.676], [3.404, 8.35, 13.484], [4.076, 5.063, 21.026], [5.226, 3.312, 21.451], [7.852, 8.531, 17.343], [5.636, 3.279, 15.702], [0.098, 3.242, 15.258], [0.331, 0.037, 16.181], [10.476, 3.322, 21.455], [1.641, 1.73, 15.64], [1.536, 6.658, 17.844], [1.741, 3.348, 17.817], [2.784, 3.32, 21.402], [6.776, 10.211, 17.849], [5.547, 5.064, 19.637], [9.743, 1.96, 16.596], [9.211, 6.953, 17.32], [5.546, 8.565, 19.635], [10.473, 10.321, 21.45], [5.409, 0.254, 14.684], [8.031, 10.319, 21.401], [8.073, 8.569, 19.443], [5.547, 1.567, 19.632], [10.048, 0.129, 14.385], [2.782, 10.317, 21.398], [1.833, 0.069, 17.687], [6.725, 6.813, 17.766], [2.826, 1.572, 19.443], [9.835, 6.833, 14.387], [2.824, 8.571, 19.438], [7.053, 4.127, 12.726], [5.224, 10.316, 21.448], [5.221, 6.814, 21.45], [4.13, 1.623, 15.639], [7.89, 5.233, 17.253], [1.412, 10.322, 19.925], [2.864, 1.8, 17.314], [8.075, 5.068, 19.446], [10.472, 6.818, 21.451], [1.167, 3.126, 13.617], [8.03, 6.822, 21.401], [6.21, 1.951, 13.638], [6.665, 3.316, 19.925], [8.007, 1.35, 17.371], [1.415, 3.322, 19.927], [7.486, 6.988, 13.139], [9.417, 4.864, 15.896], [8.076, 1.571, 19.444], [9.216, 10.07, 17.266], [8.034, 3.319, 21.402], [2.785, 5.17, 17.209], [4.074, 8.565, 21.024], [9.324, 8.568, 21.029], [8.464, 5.367, 13.864], [6.661, 6.815, 19.926], [9.328, 5.068, 21.03], [2.78, 6.82, 21.394], [4.08, 1.565, 21.026], [0.789, 8.596, 15.892], [2.905, 2.328, 13.908], [6.663, 10.317, 19.925], [0.296, 8.571, 19.639], [4.254, 3.721, 17.084], [7.104, 3.319, 17.696], [3.654, 0.424, 13.314], [6.882, 4.871, 15.502], [9.328, 1.571, 21.03], [0.307, 6.658, 16.145], [0.298, 1.574, 19.639], [2.825, 5.066, 19.441], [1.41, 6.82, 19.922], [5.429, 7.15, 14.67], [6.653, 1.416, 15.921], [0.296, 5.07, 19.637], [7.681, 8.511, 15.282], [9.586, 8.782, 13.805], [1.419, 4.865, 15.79], [3.227, 6.879, 15.948], [4.323, 3.762, 14.177], [5.079, 4.2, 12.128], [5.608, 6.674, 10.316], [2.48, 8.52, 17.428]]}, "run_times": ["melt and quench of 2 cells with the learned potential PET-MAD, 64 runs (152 atoms): 3,425 to 6,943 s each on 4 vCPUs (AMD EPYC, Intel Xeon).", "r²SCAN relaxation, 128 runs (152 atoms): 103 to 882 s each on 16 vCPUs (AMD EPYC, Intel Xeon).", "HSE06 single point, 4 runs (152 atoms): 341 to 690 s each on 16 vCPUs (AMD EPYC, Intel Xeon)."]}